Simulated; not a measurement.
{"formula": "Ba2MnTaO6", "space_group": "C2/c", "property": "band gap", "method": {"name": "HSE06, without phonons or spin–orbit coupling, but for the values that name the coupling", "program": "dft", "known_error": "In our tests on 44 magnetic insulators of 3d metals, HSE06 missed the measured gap, mostly an edge of absorption, by 0.7 eV on average, and was usually too wide."}, "notes": ["Whether the gap is direct is judged in the zone of the magnetic cell, which is twice as large as the crystal's primitive cell and folds its bands.", "Excitations within a partly filled d shell can absorb light far below this gap.", "That is with the moments along c, and is only an estimate, since a magnet's band edges may be other states in the two methods.", "The remaining notes are on the crystal's structure and ground state.", "r²SCAN+U can choose the wrong magnetic order, or give one to a crystal that really has none."], "structure": {"cell": {"a": 9.826, "b": 5.825, "c": 9.851, "beta": 107.7}, "sites": [["Ba", "8f", 0.1249, 0.2402, 0.6254], ["Mn", "4c", 0.25, 0.25, 0], ["Ta", "4e", 0, 0.2641, 0.25], ["O", "8f", 0.1187, 0.0352, 0.3702], ["O", "8f", 0.1259, 0.4798, 0.8723], ["O", "8f", 0.1262, 0.2676, 0.1236]], "relaxed_in": "r²SCAN+U (U = 1.7 eV on Mn)", "starting_structure": "a calculated one from the Alexandria database"}, "values": {"band_gap_eV": 2.67, "gap_type": "direct", "least_direct_gap_eV": 2.67, "band_gap_with_spin_orbit_eV": 2.67, "sizes_of_the_largest_moments_within_atomic_spheres_μB": {"Mn": 3.38}}, "ground_state": {"method": "r²SCAN+U", "program": "dft", "energy_above_hull_meV_per_atom": 4, "band_gap_eV": 1.18, "band_gap_with_spin_orbit_eV": 1.18, "magnetic_order": "antiferromagnetic"}, "notes_on_the_results": {"notes": ["Spin–orbit coupling doesn't change the gap in r²SCAN+U on this structure, and so is taken not to change HSE06's."]}, "run_times": {"this_property": ["HSE06 single point with band energies (40 atoms, 18 k-points, bands at 7 k-points, spin-polarised): 57 s on 32 vCPUs (AMD EPYC)."]}}